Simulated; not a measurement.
{"material": "amorphous SiO₂/largely crystalline HfO₂ with an oxide layer of 75% La and 25% Nb", "family": "dipole layers between amorphous silica and largely crystalline hafnia", "design": {"dopant": "Nb", "codopant": "La", "share": 75}, "added_cations_1e14_per_cm2": {"La": 5.44, "Nb": 1.81}, "method": "Learned potentials made this structure. NEP89 quenched the two films, and PET-MAD relaxed them, and then, with every mass set to 25 u, melted the middle of the stack at 5000 K, held it at 3200 K for 4.5 ps, cooled it to 1400 K in 9 ps and then to 100 K, and relaxed it. r²SCAN at 500 eV (PAW, Γ point, dipole correction) then relaxed it for up to 12 steps, towards 0.12 eV/Å. Atoms tagged 0 stayed where the potentials put them, and those tagged 2 moved as one body. The undoped stacks' and crystalline oxides' values were calculated beforehand in the DFT code, with the same PAW files. A threshold shift is the vacuum step of a blank, which is the same stack with a layer of HfO₂, less this stack's.", "check_against_measurements": "This method missed its check: for six elements, differences between mean shifts were 0.32 V off, where 0.25 was allowed and predicting no change gives 0.44. That supports a large change's direction, and not its size. The other quantities are unchecked. No measured shift was compared for Nb.", "limits": "There is no silicon channel, gate metal or fixed charge, and the layer was put at the interface by hand. The potentials have no explicit long-range electrostatics. PET-MAD's energies favour large dipoles more than r²SCAN's do, so it probably exaggerates differences between layers. The slab's free faces can set its gap. The melt's height is fixed by an assumed volume for each oxide, which the added thickness mostly repeats.", "note": "This is one small glass. Its step scatters from glass to glass by 0.6 to 1.2 V, depending on the layer, so only the mean of many is a prediction. A state's shares are as the DFT code divides it among the atoms, and another division would give other shares.", "zero_of_the_shifts": "The blank only adds HfO₂ to HfO₂, which should shift nothing, yet its vacuum step lies 0.26 ± 0.05 V from that of the stack with no layer, for an unknown cause. So the zero of these shifts is unsure by about that much, and those from the blank were mostly more negative than the measured ones.", "threshold_shift_of_all_cells_V": {"mean": -0.548, "standard_error": 0.065, "cells": 128, "mean_from_the_stack_with_no_layer": -0.283}, "r2SCAN": {"vacuum_step_hafnia_less_silica_eV": -0.784, "slab_gap_eV": 3.986, "highest_filled_state_shares": {"Si": 0.0, "O": 0.95, "Hf": 0.05, "La": 0.0, "Nb": 0.0}, "lowest_empty_state_shares": {"Si": 0.01, "O": 0.31, "Hf": 0.03, "La": 0.1, "Nb": 0.56}, "threshold_shift_V": -0.464, "largest_force_left_eV_per_angstrom": 0.123, "dopants": {"La": {"effective_coordination_number": 5.38, "oxygen_bond_angstrom": 2.422, "share_of_its_oxygens_on_Si": 0.4, "share_of_its_oxygens_on_Hf": 0.6}, "Nb": {"effective_coordination_number": 4.01, "oxygen_bond_angstrom": 1.872, "share_of_its_oxygens_on_Si": 0.22, "share_of_its_oxygens_on_Hf": 0.33}}, "Si_O_Si_bridges": 40, "oxygens_on_one_Si": 16, "O_O_bonds": 0}, "structure_from_the_learned_potentials": {"cell_angstrom": [10.5, 10.5, 29.0], "elements": "Si O O O O O O Si O Si O O Si O Si Si O O O O O O O Si O Si Si Si O Si O O Si O Si O O O Si Si O O O O O O Si Si O O O O O O Si Si O O O O O Si Si O O O O Si O Si O Si Hf O O Hf O O Hf Hf Hf O O Hf O O Hf O O O O O O Hf Hf O O Hf O O O O O O O O Hf O O Hf O O Hf Hf O O Hf O O O O O O Hf O Hf O O O Hf O O O Hf Hf Hf Hf O O O O O Hf Hf O La O Nb La O O La O La O O O Nb O O La O O O La O", "tags": "1110101010101110100110010101011000111110100101100001110011010011010000012111122211122211212122121112111211122212212212112221211112122121212122221111111111111111111111", "positions_angstrom": [[6.865, 2.781, 10.581], [2.169, 8.023, 11.837], [8.362, 3.874, 15.612], [4.388, 4.452, 5.899], [9.95, 6.945, 11.432], [7.135, 4.186, 5.832], [4.141, 9.457, 19.595], [8.097, 5.47, 6.208], [7.88, 2.106, 11.594], [2.338, 1.19, 5.644], [6.393, 1.529, 9.608], [5.652, 2.505, 7.277], [5.661, 7.207, 9.47], [7.138, 6.494, 9.677], [8.992, 4.864, 14.418], [0.326, 8.301, 8.269], [8.069, 9.044, 11.389], [5.387, 7.601, 7.877], [7.51, 8.94, 6.81], [4.178, 1.579, 12.234], [5.111, 5.436, 12.767], [2.685, 3.723, 7.611], [7.8, 0.941, 7.401], [2.879, 1.58, 11.228], [9.202, 10.196, 5.255], [5.148, 0.846, 13.337], [0.176, 9.542, 5.586], [4.58, 4.948, 11.292], [9.549, 5.746, 5.507], [3.384, 0.349, 19.173], [9.686, 6.067, 15.248], [5.148, 8.707, 5.615], [6.307, 1.23, 8.048], [0.181, 9.492, 7.2], [1.642, 9.152, 10.799], [5.588, 3.705, 10.935], [9.485, 8.297, 9.193], [4.637, 6.16, 10.17], [7.383, 5.096, 8.901], [5.132, 10.328, 5.871], [10.079, 4.084, 13.416], [1.743, 5.409, 5.671], [5.978, 4.854, 8.113], [3.04, 4.555, 11.372], [0.517, 6.892, 7.478], [3.265, 2.05, 9.681], [6.324, 6.124, 13.594], [0.481, 6.482, 5.904], [0.49, 7.967, 5.119], [2.345, 2.781, 5.186], [3.814, 0.568, 5.326], [5.698, 8.512, 10.444], [1.592, 8.548, 9.288], [1.522, 2.182, 12.015], [2.765, 4.144, 6.041], [6.256, 7.944, 6.546], [7.861, 3.816, 9.753], [6.514, 7.581, 12.894], [8.501, 5.274, 7.783], [4.316, 0.53, 14.708], [6.557, 0.323, 5.208], [7.849, 10.387, 6.139], [6.505, 8.8, 11.836], [2.471, 10.496, 10.989], [1.267, 0.123, 5.014], [0.828, 2.408, 9.195], [5.297, 0.058, 7.497], [2.272, 2.344, 8.357], [1.971, 1.234, 7.227], [5.749, 4.013, 6.723], [7.004, 6.656, 5.928], [9.42, 8.316, 10.834], [10.004, 2.166, 23.551], [4.259, 1.707, 19.568], [7.279, 7.405, 20.264], [1.062, 5.69, 19.737], [2.917, 5.57, 18.609], [3.606, 3.915, 23.977], [2.164, 7.414, 22.456], [4.754, 5.663, 23.544], [0.766, 2.372, 14.206], [9.403, 9.196, 18.195], [2.046, 7.442, 20.291], [10.002, 5.665, 23.559], [6.004, 5.664, 21.959], [6.046, 0.413, 23.925], [0.491, 2.215, 19.73], [9.605, 2.314, 18.221], [8.854, 7.416, 23.986], [5.216, 7.636, 18.195], [8.858, 0.422, 23.986], [2.013, 0.43, 20.115], [8.855, 3.914, 23.981], [4.753, 9.161, 23.549], [0.273, 9.045, 19.767], [0.754, 9.159, 21.974], [10.025, 4.309, 19.663], [8.347, 5.695, 19.834], [1.07, 8.75, 14.625], [0.797, 3.917, 23.924], [8.052, 5.28, 17.93], [1.814, 2.449, 18.235], [7.494, 3.904, 20.403], [3.282, 9.162, 22.162], [1.469, 8.755, 18.219], [6.794, 9.713, 17.844], [3.207, 7.626, 18.41], [8.533, 2.166, 22.162], [0.798, 0.415, 23.924], [7.419, 7.416, 22.452], [0.467, 3.548, 15.865], [3.606, 7.413, 23.976], [10.005, 9.165, 23.561], [3.414, 3.568, 18.85], [8.532, 9.168, 22.175], [3.278, 5.664, 22.16], [8.418, 0.53, 18.29], [0.76, 2.164, 21.968], [1.999, 3.859, 20.36], [7.111, 0.412, 20.149], [0.752, 5.668, 21.972], [3.285, 2.162, 22.167], [6.047, 3.92, 23.924], [6.246, 2.402, 19.813], [3.606, 0.412, 23.98], [6.147, 8.964, 19.558], [2.631, 3.017, 14.551], [7.632, 9.455, 14.688], [5.341, 4.041, 19.001], [7.42, 0.416, 22.458], [9.964, 7.052, 19.875], [8.531, 5.667, 22.171], [6.046, 7.41, 23.92], [9.704, 4.118, 17.29], [7.417, 3.917, 22.452], [3.078, 1.511, 15.967], [4.753, 2.164, 23.556], [6.966, 2.124, 18.013], [6.007, 2.17, 21.974], [3.915, 3.332, 16.843], [0.796, 7.416, 23.934], [6.007, 9.16, 21.967], [2.168, 3.913, 22.451], [2.169, 0.412, 22.453], [6.461, 1.624, 13.994], [10.463, 7.947, 16.496], [0.527, 5.671, 17.665], [2.412, 7.9, 13.777], [2.323, 5.006, 15.93], [8.625, 0.904, 16.226], [5.959, 6.224, 15.187], [1.002, 5.277, 11.844], [4.089, 8.379, 14.203], [5.622, 8.521, 15.945], [5.822, 10.084, 12.541], [9.93, 0.457, 19.89], [2.907, 7.298, 16.472], [8.113, 0.688, 14.51], [3.39, 0.274, 17.557], [9.66, 1.121, 13.485], [9.958, 1.525, 10.835], [0.063, 9.543, 11.155], [2.037, 6.066, 13.836], [1.328, 0.916, 15.406], [6.264, 4.153, 16.782], [7.722, 5.295, 13.474]]}, "structure_after_r2SCAN": {"cell_angstrom": [10.5, 10.5, 29.0], "elements": "Si O O O O O O Si O Si O O Si O Si Si O O O O O O O Si O Si Si Si O Si O O Si O Si O O O Si Si O O O O O O Si Si O O O O O O Si Si O O O O O Si Si O O O O Si O Si O Si Hf O O Hf O O Hf Hf Hf O O Hf O O Hf O O O O O O Hf Hf O O Hf O O O O O O O O Hf O O Hf O O Hf Hf O O Hf O O O O O O Hf O Hf O O O Hf O O O Hf Hf Hf Hf O O O O O Hf Hf O La O Nb La O O La O La O O O Nb O O La O O O La O", "tags": "1110101010101110100110010101011000111110100101100001110011010011010000012111122211122211212122121112111211122212212212112221211112122121212122221111111111111111111111", "positions_angstrom": [[6.826, 2.776, 10.588], [2.152, 7.867, 11.667], [8.522, 3.694, 14.933], [4.388, 4.452, 5.899], [9.85, 7.098, 11.464], [7.135, 4.186, 5.832], [4.349, 9.449, 19.111], [8.097, 5.47, 6.208], [7.751, 2.109, 11.689], [2.338, 1.19, 5.644], [6.422, 1.505, 9.608], [5.652, 2.505, 7.277], [5.666, 7.22, 9.447], [7.11, 6.446, 9.705], [9.027, 4.737, 13.739], [0.326, 8.301, 8.269], [8.144, 9.292, 11.218], [5.387, 7.601, 7.877], [7.51, 8.94, 6.81], [4.308, 1.578, 12.029], [5.057, 5.513, 12.552], [2.685, 3.723, 7.611], [7.8, 0.941, 7.401], [3.003, 1.411, 11.062], [9.202, 10.196, 5.255], [5.192, 0.886, 13.202], [0.176, 9.542, 5.586], [4.514, 4.955, 11.111], [9.549, 5.746, 5.507], [3.592, 0.285, 18.602], [9.618, 5.991, 14.563], [5.148, 8.707, 5.615], [6.307, 1.23, 8.048], [0.181, 9.492, 7.2], [1.754, 9.093, 10.714], [5.566, 3.753, 10.772], [9.487, 8.316, 9.162], [4.56, 6.216, 10.052], [7.382, 5.064, 8.91], [5.132, 10.328, 5.871], [10.114, 3.993, 12.724], [1.743, 5.409, 5.671], [5.978, 4.854, 8.113], [3.011, 4.478, 11.142], [0.517, 6.892, 7.478], [3.327, 1.942, 9.544], [6.411, 6.108, 13.216], [0.481, 6.482, 5.904], [0.49, 7.967, 5.119], [2.345, 2.781, 5.186], [3.814, 0.568, 5.326], [5.754, 8.576, 10.34], [1.644, 8.497, 9.197], [1.609, 1.923, 11.751], [2.765, 4.144, 6.041], [6.256, 7.944, 6.546], [7.88, 3.753, 9.732], [6.72, 7.593, 12.629], [8.501, 5.274, 7.783], [4.321, 0.393, 14.466], [6.557, 0.323, 5.208], [7.849, 10.387, 6.139], [6.618, 8.895, 11.676], [2.779, 10.299, 10.86], [1.267, 0.123, 5.014], [0.834, 2.518, 9.129], [5.297, 0.058, 7.497], [2.272, 2.344, 8.357], [1.971, 1.234, 7.227], [5.749, 4.013, 6.723], [7.004, 6.656, 5.928], [9.481, 8.47, 10.795], [10.156, 2.14, 22.841], [4.452, 1.677, 18.852], [7.418, 7.37, 19.554], [1.2, 5.681, 19.004], [3.083, 5.604, 17.876], [3.758, 3.889, 23.268], [2.315, 7.387, 21.746], [4.906, 5.637, 22.834], [0.883, 2.296, 13.742], [9.411, 9.116, 17.602], [2.191, 7.45, 19.56], [10.154, 5.639, 22.85], [6.156, 5.638, 21.249], [6.198, 0.387, 23.215], [0.702, 2.163, 19.014], [9.847, 2.286, 17.532], [9.006, 7.39, 23.276], [5.294, 7.725, 17.528], [9.009, 0.396, 23.276], [2.202, 0.434, 19.477], [9.007, 3.888, 23.271], [4.905, 9.134, 22.84], [0.373, 8.959, 19.058], [0.905, 9.132, 21.264], [10.18, 4.299, 18.924], [8.466, 5.662, 19.136], [1.182, 8.814, 14.217], [0.949, 3.891, 23.214], [8.173, 5.266, 17.234], [2.093, 2.365, 17.516], [7.689, 3.856, 19.708], [3.433, 9.136, 21.452], [1.47, 8.637, 17.451], [6.909, 9.777, 17.179], [3.296, 7.696, 17.69], [8.685, 2.14, 21.452], [0.949, 0.389, 23.214], [7.571, 7.389, 21.743], [0.599, 3.64, 15.227], [3.758, 7.387, 23.267], [10.156, 9.138, 22.852], [3.65, 3.6, 18.223], [8.684, 9.141, 21.465], [3.43, 5.638, 21.451], [8.593, 0.525, 17.642], [0.912, 2.138, 21.259], [2.146, 3.844, 19.633], [7.302, 0.399, 19.486], [0.904, 5.642, 21.263], [3.436, 2.136, 21.458], [6.199, 3.894, 23.215], [6.426, 2.37, 19.143], [3.758, 0.385, 23.271], [6.31, 8.955, 18.884], [2.766, 2.847, 14.118], [7.915, 9.459, 14.251], [5.536, 4.037, 18.381], [7.572, 0.39, 21.748], [10.094, 6.999, 19.209], [8.683, 5.64, 21.462], [6.198, 7.384, 23.21], [9.815, 4.129, 16.637], [7.569, 3.89, 21.743], [3.033, 1.46, 15.663], [4.904, 2.137, 22.847], [7.186, 2.118, 17.367], [6.158, 2.144, 21.264], [4.131, 3.28, 16.27], [0.948, 7.39, 23.224], [6.159, 9.133, 21.258], [2.32, 3.887, 21.742], [2.321, 0.386, 21.744], [6.405, 1.711, 13.966], [10.241, 7.918, 15.749], [0.642, 5.693, 16.963], [2.61, 7.834, 13.668], [2.511, 4.911, 15.38], [8.81, 0.946, 15.61], [6.158, 6.199, 14.813], [1.046, 5.522, 11.432], [4.302, 8.444, 13.489], [5.752, 8.624, 15.314], [6.051, 10.197, 12.45], [10.139, 0.421, 19.176], [3.14, 7.356, 15.666], [8.174, 0.738, 13.952], [3.484, -0.025, 17.026], [9.789, 1.088, 13.006], [9.902, 1.647, 10.653], [0.201, 9.629, 11.008], [2.076, 6.017, 13.468], [1.293, 0.916, 15.052], [6.418, 3.969, 16.023], [7.667, 5.123, 12.895]]}, "run_times": ["melt and quench of 2 cells with the learned potential PET-MAD, 64 runs (166 atoms): 2,450 to 6,468 s each on 4 vCPUs (AMD EPYC, Intel Xeon).", "r²SCAN relaxation, 128 runs (166 atoms): 124 to 1,191 s each on 16 vCPUs (AMD EPYC, Intel Xeon).", "HSE06 single point, 4 runs (166 atoms): 526 to 824 s each on 16 vCPUs (AMD EPYC, Intel Xeon)."]}